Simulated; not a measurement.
{"formula": "Mg2InOsO6", "space_group": "R3", "property": "refractive index and optical absorption", "method": {"name": "r²SCAN by independent particles, moved to HSE06's gap, without excitons, local fields, phonons or spin–orbit coupling", "program": "dft", "known_error": "We have no test on magnets, and in our tests on 54 other crystals with direct gaps over 1.2 eV, it missed the refractive index measured below the gap by 3% on average."}, "notes": ["In a magnet one shift for all transitions is crude, and those within an ion's own shell, which colour many such crystals, are missing. Its magnetic order, with its orbitals, has less symmetry than the given structure, and so adds to any difference between polarisations. Domains, or warmth, would average that part out. If p, d or f levels of Os form a band edge, spin–orbit coupling mixes them, which can brighten a weak or forbidden transition, though not one that parity forbids, and can shrink the spread between polarisations.", "Spin–orbit coupling, which is left out, may change the gap and this spectrum.", "The onsets share the error of HSE06's gap. In our one test on a magnet of a 4d or 5d metal HSE06's gap was about 2 eV wider than the measured one, and in 44 magnetic insulators of 3d metals it missed by 0.7 eV on average.", "The remaining notes are on the crystal's structure and ground state.", "With spin–orbit coupling a gap in r²SCAN is usually too narrow, so it needn't be nearer the real one than the gap without.", "The magnetic orders were compared without spin–orbit coupling, which is strong on Os, and can change which is lowest.", "r²SCAN can choose the wrong magnetic order, or give one to a crystal that really has none."], "caution": "Some of these results are doubtful; see the notes after them.", "structure": {"cell": {"a": 5.219, "c": 14.04}, "sites": [["Mg", "3a", 0, 0, 0], ["Mg", "3a", 0, 0, 0.4934], ["In", "3a", 0, 0, 0.2091], ["Os", "3a", 0, 0, 0.6979], ["O", "9b", 0.0103, 0.7147, 0.6061], ["O", "9b", 0.0265, 0.339, 0.7664]], "relaxed_in": "r²SCAN", "starting_structure": "a calculated one from the Alexandria database"}, "values": {"refractive_index_at_long_wavelengths": 2.15, "electronic_permittivity": 4.61, "refractive_index_at_589_nm": 2.26, "refractive_index_at_589_nm_by_polarisation": {"across c": 2.27, "along c": 2.24}, "birefringence_at_long_wavelengths": 0.04, "birefringence_at_589_nm": 0.069, "abbe_number": null, "onset_of_direct_absorption_at_1_per_μm_eV": 2.76, "onset_above_band_gap_eV": 0.22, "onset_of_direct_absorption_at_10_per_μm_eV": 2.94, "direct_absorption_at_589_nm_per_μm": 0, "efficiency_of_an_ideal_solar_cell_0.5_μm_thick_by_direct_absorption_percent": 7.6}, "ground_state": {"method": "r²SCAN", "program": "dft", "energy_above_hull_meV_per_atom": 33, "magnetic_order": "antiferromagnetic"}, "notes_on_the_results": {"notes": ["Every transition is moved up by 1.23 eV, which makes the least direct gap 2.61 eV, as in HSE06. The band gap in HSE06 is 2.53 eV, and without phonons nothing is absorbed between the two.", "The transition across r²SCAN's least direct gap is weak: its Kane energy 2|p|²/m is 0.01 eV, as a mean over polarisations (0.01 across c and 0.02 along c). No transition at that point up to 3.0 eV higher has a mean Kane energy of 1 eV.", "Some polarisation reaches 1 per μm at 2.66 eV, and at 2.86 eV all of them do, a spread of 0.20 eV. By axis, it is first reached at 2.80 eV across c and 2.69 eV along c.", "Up to 10 eV, the mean ε₂, smoothed by 0.1 eV, has peaks of 2.6 at 3.2 eV, 5.2 at 5.3 eV and 5.2 at 8.2 eV.", "The mean index rises by 0.1475 from 656 to 486 nm, for an Abbe number of 8.6, which doesn't count, since the crystal absorbs at or near those wavelengths.", "Sunlight (AM1.5G) offers 5.8 mA/cm² above the band gap of 2.53 eV, of which a film 500 nm thick on a mirror, with no reflection at its front, absorbs 3.7 by direct transitions. With only the radiative loss of a perfect absorber with that gap, a film's efficiency would be 7.6%.", "The order of its spins splits polarisations that the given structure makes alike, so the spread of the onsets is unsure, and the birefringence may owe something to that order.", "The remaining notes are on the crystal's structure and ground state.", "Without a U, the gap in r²SCAN of a compound with moments on an open d shell can be several times too narrow."]}, "run_times": {"this_property": ["HSE06 single point with band energies (20 atoms, 32 k-points, bands at 1 k-point, spin-polarised): 58 s on 16 vCPUs (Intel Xeon).", "r²SCAN single point with independent-particle optics (20 atoms, 168 k-points, 84-point k-mesh for the optics, 147 bands, k·p interpolation between the k-points, spin-polarised): 2.0 min on 16 vCPUs (Intel Xeon).", "r²SCAN single point with independent-particle optics (20 atoms, 168 k-points, 1 k-point for the optics, 35 empty bands, spin-polarised): 2.1 min on 16 vCPUs (Intel Xeon).", "Together these used 80 vCPU-minutes."]}}